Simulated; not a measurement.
{"fragment": "cyclo[C(CH3)(NCH3)N(CH3)SiH]", "formula": "SiC4H10N2", "face": "Co(0001)", "about": "Part of a network of reactions for the thermal atomic layer deposition of Co on itself. The slab was cut from the crystal at rev-vdW-DF2's lattice (a = 2.478, c = 4.003 Å), and is 6.0 Å thick, with its lowest 50% of atoms held. It's a magnet in rev-vdW-DF2, with up to 1.7 μB on an atom, and the learned potentials that proposed its structures take no spin. In rev-vdW-DF2's tests of this slab with Cl, CO and an adatom, a finer k-mesh than the energies' moved an energy of adsorption by up to 0.02 eV (1.2%), a wider cell (where the site was the same) by 0.01 eV (0.7%), and more held layers by 0.02 eV (0.9%), where the percentages are of those energies' mean size. r²SCAN+rVV10 makes the clean slab a stronger magnet than rev-vdW-DF2 does (1.80 μB an atom against 1.67), and can stand apart on it: counted from CH₄ and H₂, it puts a C atom 0.67 eV higher, against at most 0.13 on the pure metals without spin.", "method": "Plane-wave PAW DFT. rev-vdW-DF2 made the structures and vibrations, from starts that learned potentials proposed, and r²SCAN+rVV10, optB88-vdW and RPBE are single points on those structures. optB88-vdW is close kin to rev-vdW-DF2, so their agreement shows little, and RPBE has no dispersion, so it binds large fragments too weakly. A star marks what is adsorbed. Each fragment is alone in its cell on a clean face, where a film that grows is crowded and rough. Energies are electronic, with no zero-point energy unless they say so. The slab is Co64, with its lowest 32 atoms held, in a cell of 0.85 nm² by 25 Å, with a dipole correction. Its k-mesh is 2×2 shifted for structures and 3×3 shifted for energies, which are extrapolated from a Gaussian smearing of 0.2 eV. Each energy had a search for lower electronic states. rev-vdW-DF2's also tested for a magnet, and the other methods have spin only where it found one. Free molecules and solids were relaxed in rev-vdW-DF2 too, in cells and meshes of their own, and each method has one cutoff for them and the slab. Atoms count as bonded within 1.22 times the sum of their covalent radii plus 0.1 Å, and hollows of different stacking aren't told apart. Wavenumbers are with the slab held still, so by the reduced mass the stretch of a bond to one of its atoms is too low, by up to about half where that atom is much the lighter.", "search": "The learned potential PET-MAD relaxed 112 starts, which were made by docking it at random sites. It then tried 96 changes to the lowest. Another learned potential relaxed 144 more starts. DFT relaxed 3 of the proposed structures.", "known_errors": ["Against 9 binding energies of H, O and small molecules on Ru, Rh and Ir, derived from measurements, the mean absolute error was 0.33 eV (29% of the mean size) in rev-vdW-DF2, 0.49 (43%) in r²SCAN+rVV10, 0.33 (29%) in optB88-vdW and 0.29 (25%) in RPBE. In rev-vdW-DF2, all of them were too strong. RPBE's error is mostly that of NH₃ and two alkanes, which it binds too weakly or not at all. In rev-vdW-DF2, 7 differences between them of over 0.2 eV (0.61 on average) were 25% off, and 100% had the right sign. So rev-vdW-DF2 missed our pass mark (0.2 eV and 25%, with differences under 50% off and 85% right in sign). Trends between faces are barely tested. No measured case had a halogen, a precursor or a large ligand, or was on Mo or a compound.", "A random 75 early fragments were searched again, about three times as hard and from another seed. In rev-vdW-DF2 that found a state over 0.1 eV lower (3% of a mean formation energy) in 6 of them, by at most 0.8 eV. The larger ones among them had had about 50 to 65 starts on PET-MAD, where later ones have 112."], "first_starts_that_became_something_else_on_PET-MAD": {"SiHN(C(CH3)(NCH3))(CH3)*": 35, "SiN(C(CH3)(NCH3))(CH3)* + H*": 20, "cyclo[C(CH3)(NCH3)N(CH3)Si]* + H*": 15, "[CH3][N]1[Si]2[N]([CH3])[C]12[CH3]* + H*": 12, "others": 23}, "formation_energy_eV": {"reaction": "4 CH4(g) + 2 NH3(g) + SiH4(g) → cyclo[C(CH3)(NCH3)N(CH3)SiH]* + 8 H2(g)", "rev-vdW-DF2": 2.86, "r²SCAN+rVV10": 3.58, "optB88-vdW": 2.96, "RPBE": 5.8, "range": "2.94 eV, 77% of their mean size (0.72 eV without RPBE)", "signs": "agree"}, "in_rev-vdW-DF2": {"bonded": "N to 2 Co; C to 1 Co; Si to 3 Co; H to 1 Co", "bonds_to_the_slab_Å": {"N5–Co(s)": [1.96, 2.02], "C6–Co(s)": [2.09], "Si11–Co(s)": [2.15, 2.18, 2.31], "H12–Co(s)": [1.59]}, "own_bonds_Å": {"C1–N5": 1.48, "N5–C6": 1.46, "C6–C7": 1.53, "C6–Si11": 2.3, "Si11–H12": 1.78, "C6–N13": 1.49, "Si11–N13": 1.7, "N13–C14": 1.45}, "bader_charge_e": -0.21, "bader_charges_e": {"C1": 0.3, "N5": -1.0, "C6": 0.4, "C7": 0.01, "Si11": 1.48, "N13": -1.45, "C14": 0.37}, "work_function_eV": {"clean": 5.21, "with_it": 3.84}, "d_band_centre_of_the_bonded_atoms_when_clean_eV": -1.39, "moment_of_the_cell_μB": {"clean": 106.89, "with_it": 104.04}, "largest_move_of_a_slab_atom_Å": 0.14, "wavenumbers_cm-1": "78 114 116 131 158 179 188 219 230 245 250 270 288 305 314 347 452 507 600 625 686 769 798 980 998 1035 1060 1069 1095 1118 1144 1228 1332 1372 1389 1401 1403 1427 1433 1435 1461 1541 2836 2882 2900 2909 2946 2957 2961 3001 3002", "structure_Å": "C1 0.00 0.00 2.76; H2 -0.84 0.59 2.36; H3 -0.42 -0.78 3.42; H4 0.64 0.67 3.36; N5 0.78 -0.60 1.66; C6 1.89 -1.44 2.08; C7 1.50 -2.76 2.73; H8 2.39 -3.39 2.90; H9 0.78 -3.33 2.11; H10 1.01 -2.60 3.71; Si11 3.96 -0.55 1.62; H12 5.26 -1.77 1.65; N13 2.89 -0.74 2.93; C14 3.00 -0.87 4.37; H15 3.79 -0.19 4.72; H16 2.06 -0.59 4.87; H17 3.26 -1.89 4.69; Co(s) 0.03 -1.46 0.07; Co(s) 1.30 0.63 0.14; Co(s) 2.54 -1.56 0.10; Co(s) 3.81 0.77 -0.06; Co(s) 5.12 -1.56 0.07"}, "doubts": ["Some of these results are doubtful; see the notes after them."], "notes_on_the_results": {"doubts": ["In DFT 2 of its 3 starts didn't stay whole, and the lowest of those became SiN(C(CH3)(NCH3))(CH3)* + H*, so this minimum may be a high and short-lived one, whose energy is no guide to how strongly the face binds it."]}, "run_times": ["a search for a fragment's poses with the learned potential PET-MAD (81 atoms): 1,121 s on 16 vCPUs (Intel Xeon).", "relaxations with a learned potential, and not DFT (81 atoms): 42 s on one shared H100.", "rev-vdW-DF2 relaxation of a slab, 4 runs (64 to 81 atoms): 82 to 685 s each on 16 vCPUs (AMD EPYC, Intel Xeon).", "rev-vdW-DF2 single point on a slab, with a search for lower electronic states, 3 runs (64 to 81 atoms): 125 to 431 s each on 16 vCPUs (AMD EPYC, Intel Xeon).", "r²SCAN+rVV10 single point on a slab, with a search for lower electronic states, 2 runs (64 to 81 atoms): 301 to 431 s each on 16 vCPUs (AMD EPYC).", "optB88-vdW single point on a slab, with a search for lower electronic states, 2 runs (64 to 81 atoms): 136 to 438 s each on 16 vCPUs (AMD EPYC, Intel Xeon).", "RPBE single point on a slab, with a search for lower electronic states, 2 runs (64 to 81 atoms): 103 to 165 s each on 16 vCPUs (AMD EPYC).", "rev-vdW-DF2 force constants of an adsorbate by finite differences in the DFT code, 3 runs (81 atoms): 630 to 1,526 s each on 16 vCPUs (AMD EPYC, Intel Xeon)."]}